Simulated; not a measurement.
{"property": "core-level binding energies and their shifts (XPS)", "surface": "bare Cu(100)", "species": "The face's own top atoms, with nothing added.", "structure_from": "r²SCAN+rVV10 in our DFT code relaxed it.", "series": ["Core levels of bare Cu, changing the face"], "slab": "The slab was cut from the bulk crystal, with 4 atomic layers. The lowest 2 are held at the bulk's places. Here its cell has 64 Cu in all, on 1.01 nm².", "definition": "A binding energy is the energy that takes one electron out of that atom's core shell, with the other electrons relaxed and the nuclei held, as in the main line of an X-ray photoelectron spectrum (XPS). It counts from the Fermi level. For a shift from a gas, the clean face's work function is added. A shift is this line less the other, so that a positive one is a higher binding energy. Its initial-state part is the change in the depth of the shell's Kohn–Sham level without a hole, and its final-state part is the rest, which is negative where the hole is better screened. Satellites, multiplets and vibrations are left out.", "method": "Plane-wave PAW DFT in VASP 6.6.1, in r²SCAN, RPBE and PBEsol, all on that one structure, with a cutoff of 450 eV, real-space projectors, Gaussian smearing of 0.15 eV, a shifted 4×4 mesh, and the Coulomb kernel cut off across the vacuum. The PAW file is Cu. Each energy is the difference of two self-consistent total energies, with and without the hole (ΔSCF). The hole is spherical and has no spin, and the rest of the core is frozen. The runs have no spin. The electron goes to the Fermi level. Our own classical correction, for a charge and its mirror image with the calculated dipole, takes out the repulsion of the hole's periodic images. Charges are Bader's, from critic2, and count the hole's own. They're only a rough guide to a shift, since a hole makes its atom's basin swell, and the border between two atoms of one element moves easily. A bond here is a distance within about 0.4 Å of the sum of two covalent radii.", "scale": "The calculation gives only differences, so each functional is made to match one measured line of each element, which no shift depends on: Cu 2p3/2 at 932.7 eV from the Fermi level in copper (as given by the X-Ray Data Booklet).", "known_errors": "Our lab check was on faces of metals, clean and with atoms or small molecules. r²SCAN missed 19 measured shifts of the substrate's own top atoms by 0.07 eV on average, or 20% of their mean size (RPBE by 0.06 eV and PBEsol by 0.06 eV), and by 0.1 at most, and had the right sign in 15 of the 15 of 0.2 eV or more. It missed 34 binding energies by 0.20 eV on average, or 0.05% (RPBE by 0.26 eV and PBEsol by 0.27 eV), and by 0.7 at most. In a change of those from one species or surface to another it missed by 0.29 eV, or 23% of the changes' mean size. That met our own marks. On the molecules by which we chose the PAW files, r²SCAN's shifts differed on average from those of all-electron PySCF, whose whole core relaxes, by 0.09 eV for Cu (16%; 3 molecules; 0.10 eV in the final-state part alone). In tests on Al, Cu or Ru, a line moved by 0.02 eV on average and 0.07 at most with the holes twice as far apart, at the same coverage (6 holes, in PBEsol); by 0.01 eV on average and 0.02 at most with a finer k-mesh (6 holes, in PBEsol); by 0.04 eV on average and 0.14 at most with a cutoff of 600 eV and exact projectors (6 holes, in r²SCAN). At the top of a tall species the holes' distance moved one by 0.11 eV. No thicker slab of a metal was tested. A line also depends on its structure: bonds 0.02 Å shorter moved one molecule's Hf 4f by 0.22 eV.", "substrate": {"about": "Its own lines are of a hole in a supercell of 64 atoms of the bulk crystal, at the slab's calculated lattice. The scales' crystals have lattices of their own, so even a pure metal's line can differ a little from the one that sets its scale.", "binding_energy_eV": {"Cu 2p3/2": {"r²SCAN": 932.8, "RPBE": 932.81, "PBEsol": 932.81}}, "clean_face's_work_function_eV": {"r²SCAN": 4.59, "RPBE": 4.37, "PBEsol": 4.68}}, "lines": [{"line": "Cu 2p3/2", "atom": "Cu1", "which_is": "Cu bonded to 8 Cu", "atoms_like_it_with_itself": 16, "bond_lengths_ang": {"Cu": "2.49 to 2.52"}, "height_over_the_clean_face's_outermost_heavy_atom_ang": 0.0, "binding_energy_eV": {"r²SCAN": 932.43, "RPBE": 932.44, "PBEsol": 932.42}, "shifts": [{"from": "the substrate's own line", "eV": {"r²SCAN": -0.37, "RPBE": -0.37, "PBEsol": -0.39}, "initial-state_part_in_r²SCAN_eV": -0.64, "final-state_part_in_r²SCAN_eV": 0.27}], "in_r²SCAN": {"bader_charge_without_and_with_the_hole_e": [-0.02, 0.43], "correction_for_the_hole's_images_already_included_eV": 0.0}}, {"line": "Cu 2p3/2", "atom": "Cu2", "which_is": "Cu bonded to 12 Cu", "atoms_like_it_with_itself": 16, "bond_lengths_ang": {"Cu": "2.49 to 2.53"}, "height_over_the_clean_face's_outermost_heavy_atom_ang": -1.7, "binding_energy_eV": {"r²SCAN": 932.76, "RPBE": 932.77, "PBEsol": 932.77}, "shifts": [{"from": "the substrate's own line", "eV": {"r²SCAN": -0.04, "RPBE": -0.04, "PBEsol": -0.04}, "initial-state_part_in_r²SCAN_eV": -0.04, "final-state_part_in_r²SCAN_eV": 0.0}], "in_r²SCAN": {"bader_charge_without_and_with_the_hole_e": [0.02, 0.55], "correction_for_the_hole's_images_already_included_eV": 0.0}}], "agreement_of_the_functionals": {"shifts_whose_sign_they_agree_on": 1, "shifts_whose_sign_they_disagree_on": 0, "other_shifts_within_0.1_eV_of_zero_in_one_or_more": 1, "their_mean_span": "0.01 eV, or 5% of the shifts' mean size"}, "structure": {"about": "In Å, with z along the outward normal. The atoms with lines are numbered, and the slab's nearest atoms follow.", "cell_ang": [[10.07, 0.0, 0.0], [0.0, 10.07, 0.0], [0.0, 0.0, 16.0]], "atoms": ["Cu1 0.00 0.00 0.00", "Cu2 -3.78 -1.26 -1.74", "Cu 1.26 -1.26 -1.73", "Cu 1.26 1.26 -1.73", "Cu -1.26 -1.26 -1.73", "Cu -1.26 1.26 -1.73", "Cu -5.04 0.00 0.00", "Cu -5.04 -2.52 0.00", "Cu -2.52 0.00 0.00", "Cu -2.52 -2.52 0.00", "Cu -6.29 -1.26 -1.73", "Cu -3.78 1.26 -1.74", "Cu -3.78 -3.78 -1.73", "Cu 2.52 0.00 0.00", "Cu 0.00 2.52 0.00", "Cu 0.00 -2.52 0.00", "Cu -5.04 -2.52 -3.53", "Cu -5.04 0.00 -3.53", "Cu -2.52 -2.52 -3.53", "Cu -2.52 0.00 -3.53", "Cu 0.00 0.00 -3.53", "Cu -6.29 1.26 -1.73", "Cu -6.29 -3.78 -1.73", "Cu -1.26 -3.78 -1.73", "Cu -7.55 2.52 0.00", "Cu -7.55 -2.52 0.00"]}, "run_times": ["the ground state of a slab in VASP, in PBEsol and then RPBE and then r²SCAN (64 atoms): 1,162 s on 16 vCPUs (AMD EPYC).", "a core hole of a slab in VASP, in PBEsol and then RPBE and then r²SCAN, 2 runs (64 atoms): 1,264 to 1,267 s each on 16 vCPUs (AMD EPYC).", "the ground state of a crystal in VASP, in PBEsol and then RPBE and then r²SCAN (64 atoms): 2,565 s on 16 vCPUs (Intel Xeon).", "a core hole of a crystal in VASP, in PBEsol and then RPBE and then r²SCAN (64 atoms): 1,435 s on 16 vCPUs (AMD EPYC)."]}